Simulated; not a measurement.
{"what": "The passage of one Mg atom through graphene with a divacancy whose 4 rim atoms each carry one H.", "series": ["Metals through graphene with a divacancy whose 4 rim atoms each carry one H (the metal changes)", "Mg through openings in graphene (the opening changes)"], "method": "Plane-wave PAW DFT in our DFT code, with a smooth cutoff about 510 eV, Gaussian smearing of 0.05 eV, a dipole correction and a search for lower electronic states at each minimum and top. Structures, and every value that names no other method, are from r²SCAN+rVV10 on a shifted 2×2 k-mesh, at its own lattice constant. The values of HSE06+rVV10, rev-vdW-DF2, RPBE are single points at those structures, and not their own minima or saddles. HSE06's rVV10 has our DFT code's own fitted damping. RPBE has no dispersion. Each value under energies includes the change that r²SCAN+rVV10 gave on a shifted 4×4 k-mesh. The periodic cell is neutral, with one guest, and the sheet free-standing, with no substrate, metal film or field. Energies are static, with no zero-point or thermal terms, and with collinear spin and no spin–orbit coupling.", "search": "The learned potential PET-MAD-S 1.6 proposed the structures: it dropped the atom on up to ten spots of each face (or of one, where they're alike) and put it at 16 random places in the sheet, all within 2.5 Å of the defect's middle, and relaxed 7 ways through, of which 1 had its minima relaxed in DFT. The minima and tops given here were then relaxed in r²SCAN+rVV10, with every atom free and the cell fixed, the tops by a climbing elastic band. The atom was also dropped into the widest channel in r²SCAN+rVV10 itself. The path is the lowest over all those hops, which may be joined through copies by symmetry. Hops that looked far lower than the highest weren't climbed. No path was tried on which the atom stays behind in place of one of the sheet's, so a lower route may exist. The landings and the path were chosen on the coarser k-mesh. In choosing the deepest minimum, two more within 0.15 eV of the lowest were also compared on the finer one.", "lab_check": "The barriers are unchecked, as we found no measured one for a metal's passage through a known opening. Against related measurements, mostly on supported sheets or bulk crystals, r²SCAN+rVV10 missed two of our marks. Taking a top under the free atom's energy plus 0.3 eV as passable, it gave 4 of 5 reported outcomes (3 of them inferred with DFT's help), but not the only one that was blocked, Au at bilayer silica. For K on graphene it gave a binding 46% (0.46 eV) stronger, and a height just over 7% lower, than those on graphite, against marks of 25% and 7%. It met our marks on 6 bond lengths in graphene's holes (1.2% off on average; 4 are EXAFS fits of N-doped carbon powders) and on adatoms' sites and magnetism (5 of 6 right, but not Co's site).", "known_errors": "The search can miss a lower path or minimum. A second one, with other random starts and twice the effort, moved 5 of 58 random cases' barriers by over 0.1 eV: one down by 0.4 eV (53%), and four up by 8 to 14%. Another learned potential led DFT to a barrier over 0.1 eV lower in 2 of 27 (by 4 to 5%), and to such a deeper minimum in 1 of 28 (by 7% of its binding). Cells about twice as large moved 10 barriers by 0.05 eV on average (1.5% of their mean, but 45% of the smallest), and their binding energies by up to 7%, though the cases that depend most on the k-mesh weren't among them. In 4 cases VASP, on the same structures, differed by up to 0.02 eV in the barrier (at most 8%) and up to 0.13 eV in the binding energy (29% of that one).", "definitions": "A minimum counts if the guest has pulled none of the sheet's atoms from its place and lies within 3.3 Å of the defect's axis, or else only where no other was found. A landing is the lowest such one that an atom dropped from that side relaxed into, which can lie within the sheet, or at which the proposed paths stopped at over 0.5 Å from the middle on that side, if the way from there has the same top. A barrier is the path's top over that landing, so it leaves out the energy to get away again afterwards. The binding energy is the free atom's and the empty sheet's, less that of the deepest minimum that counts, which needn't lie on the path. A height is over the sheet's middle plane, as that lies about the atom. The solid metal is hcp Mg.", "empty_sheet": {"cell": "C70H4", "unstrained_lattice_constant_A": 2.455, "faces_are_alike": true, "widest_straight_channel_radius_to_the_nuclei_A": 1.35, "buckling_A": 1.16, "cell_moment_muB": {"r²SCAN+rVV10": 0.0, "HSE06+rVV10": 0.0, "rev-vdW-DF2": 0.0, "RPBE": 0.0}, "work_function_of_the_upper_face_eV": 4.27, "about": "This is the lowest form that was found from starts near the plain cut. One whose atoms have hopped to other sites could be lower.", "largest_move_as_the_opening_relaxed_A": 1.48}, "free_atom_moment_muB": {"r²SCAN+rVV10": 0.0, "HSE06+rVV10": 0.0, "rev-vdW-DF2": 0.0, "RPBE": 0.0}, "energies": {"barrier_from_above_eV": {"r²SCAN+rVV10": 1.44, "HSE06+rVV10": 1.72, "rev-vdW-DF2": 1.74, "RPBE": 1.86}, "binding_energy_eV": {"r²SCAN+rVV10": 0.18, "HSE06+rVV10": 0.2, "rev-vdW-DF2": 0.19, "RPBE": -0.06}, "top_over_the_free_atom_eV": {"r²SCAN+rVV10": 1.26, "HSE06+rVV10": 1.52, "rev-vdW-DF2": 1.55, "RPBE": 1.92}, "deepest_minimum_over_the_solid_metal_eV": {"r²SCAN+rVV10": 1.64}, "top_over_the_solid_metal_eV": {"r²SCAN+rVV10": 3.08}, "deepest_minimum_over_an_adatom_on_the_perfect_sheet_eV": {"r²SCAN+rVV10": -0.03, "HSE06+rVV10": -0.03, "rev-vdW-DF2": -0.03, "RPBE": 0.01}, "top_over_an_adatom_on_the_perfect_sheet_eV": {"r²SCAN+rVV10": 1.4, "HSE06+rVV10": 1.69, "rev-vdW-DF2": 1.7, "RPBE": 1.87}}, "agreement": {"barrier_from_above": "The 4 functionals span 0.42 eV (29% of r²SCAN+rVV10's value), and agree on the sign.", "binding_energy": "The 4 functionals span 0.26 eV (144% of r²SCAN+rVV10's value), and differ in sign.", "top_over_the_free_atom": "The 4 functionals span 0.66 eV (52% of r²SCAN+rVV10's value), and agree on the sign."}, "rates": {"about": "log₁₀ of the passages a second of an atom at the upper landing, by Arrhenius's law with an assumed, and not calculated, attempt frequency of 10¹³ per second. It leaves out getting away on the far side, and the atom's leaving by easier ways.", "at_100_C": {"r²SCAN+rVV10": -6.4, "HSE06+rVV10": -10.2, "rev-vdW-DF2": -10.5, "RPBE": -12.1, "spread_in_decades": 5.7}, "at_400_C": {"r²SCAN+rVV10": 2.2, "HSE06+rVV10": 0.1, "rev-vdW-DF2": 0.0, "RPBE": -0.9, "spread_in_decades": 3.1}}, "landing_from_above": {"height_A": 3.56, "nearest_neighbours_A": {"H": [3.6, 3.61], "C": [3.74, 3.75, 3.98]}, "guest_hirshfeld_moment_muB": 0.0, "guest_bader_charge_e": 0.08, "largest_move_of_a_sheet_atom_A": 0.04, "cell_moment_muB": {"r²SCAN+rVV10": 0.0, "HSE06+rVV10": 0.0, "rev-vdW-DF2": 0.0, "RPBE": 0.0}, "work_function_of_the_upper_face_eV": 4.3}, "top_of_the_path": {"height_A": -1.06, "nearest_neighbours_A": {"H": [1.83, 1.84], "C": [2.11, 2.11]}, "guest_hirshfeld_moment_muB": 0.17, "guest_bader_charge_e": 1.5, "largest_move_of_a_sheet_atom_A": 0.81, "cell_moment_muB": {"r²SCAN+rVV10": 0.0, "HSE06+rVV10": 0.0, "rev-vdW-DF2": 0.0, "RPBE": 0.0}, "work_function_of_the_upper_face_eV": 4.06, "energy_of_bending_the_sheet_alone_eV": 1.41}, "path": {"about": "From above to below, in r²SCAN+rVV10, without the finer mesh. Energies count from the landing from above, and the images' include the smearing's entropy.", "steps": [{"minimum_eV": 0.0, "height_A": 3.56, "nearest_neighbours_A": {"H": [3.6, 3.61], "C": [3.74, 3.75, 3.98]}}, {"hop": "climbed", "top_eV": 1.47, "images_height_A": [3.56, 3.17, 2.21, 1.59, 1.06, 0.65, 0.38, -0.39, -0.74], "images_eV": [0.0, 0.05, 0.36, 0.93, 1.47, 1.08, 1.13, 1.13, 1.05], "images_cell_moment_muB": [0, 0, 0, 0, 0, 0, 0, 0, 0]}, {"minimum_eV": 1.05, "height_A": -0.74, "nearest_neighbours_A": {"H": [2.11], "C": [2.11, 2.11, 2.31, 2.31]}}, {"hop": "climbed", "top_eV": 1.47, "images_height_A": [-0.74, -0.64, -0.68, -1.06, -1.51, -1.97, -2.66, -3.31, -3.56], "images_eV": [1.05, 1.1, 1.29, 1.47, 1.09, 0.43, 0.23, 0.03, 0.0], "images_cell_moment_muB": [0, 0, 0, 0, 0, 0, 0, 0, 0]}, {"minimum_eV": 0.0, "height_A": -3.56, "nearest_neighbours_A": {"H": [3.6, 3.61], "C": [3.74, 3.75, 3.98]}}], "crosses_this_far_from_the_axis_A": 0.2}, "structures": {"about": "Cartesian positions in Å, from r²SCAN+rVV10, of the guest and of 24 of the sheet's atoms about its way.", "cell": [[14.728, 0.0, 0.0], [-7.364, 12.755, 0.0], [0.0, 0.0, 14.0]], "empty": ["C -1.83 2.49 0.25", "C -0.61 1.87 0.58", "C -1.84 3.91 0.16", "C 0.61 -1.87 -0.58", "C 1.83 -2.49 -0.25", "C 1.92 0.40 0.58", "C 3.07 -0.34 0.25", "C 0.61 2.52 0.52", "C 1.87 1.79 0.52", "C 0.62 3.92 0.30", "C 3.05 -1.76 0.00", "C 4.30 0.36 0.16", "C 3.08 2.50 0.30", "C -3.08 -2.50 -0.30", "C -3.07 0.34 -0.25", "C -1.92 -0.40 -0.58", "C -3.05 1.76 0.00", "C -0.62 -3.92 -0.30", "C -1.87 -1.79 -0.52", "C -0.61 -2.52 -0.52", "H -1.04 0.14 -0.86", "H -0.64 0.83 0.86", "H 1.04 -0.14 0.86", "H 0.64 -0.83 -0.86"], "landing_from_above": ["Mg -1.12 -1.93 3.13", "C -1.83 2.49 0.24", "C -0.62 1.87 0.58", "C -1.84 3.91 0.16", "C 0.61 -1.87 -0.60", "C 1.83 -2.49 -0.26", "C 1.92 0.40 0.57", "C 3.07 -0.34 0.24", "C 0.61 2.51 0.53", "C 1.87 1.79 0.53", "C 0.62 3.92 0.31", "C 3.05 -1.76 -0.02", "C 4.30 0.36 0.16", "C 3.08 2.50 0.31", "C -3.08 -2.50 -0.28", "C -3.07 0.34 -0.25", "C -1.93 -0.40 -0.58", "C -3.05 1.76 -0.01", "C -0.62 -3.92 -0.30", "C -1.87 -1.79 -0.53", "C -0.61 -2.52 -0.53", "H -1.04 0.14 -0.87", "H -0.64 0.83 0.86", "H 1.03 -0.14 0.85", "H 0.64 -0.83 -0.88"], "top_of_the_path": ["Mg 0.29 0.51 -0.95", "C -1.83 2.49 0.12", "C -0.60 1.86 0.41", "C -1.84 3.92 0.17", "C 0.62 -1.92 -0.82", "C 1.83 -2.49 -0.38", "C 1.91 0.41 0.41", "C 3.07 -0.34 0.13", "C 0.64 2.54 0.61", "C 1.88 1.82 0.61", "C 0.63 3.94 0.48", "C 3.05 -1.75 -0.14", "C 4.31 0.37 0.17", "C 3.10 2.52 0.48", "C -3.08 -2.51 -0.35", "C -3.08 0.34 -0.38", "C -1.97 -0.43 -0.82", "C -3.04 1.77 -0.14", "C -0.63 -3.93 -0.35", "C -1.90 -1.83 -0.71", "C -0.64 -2.56 -0.71", "H -1.38 0.09 -1.59", "H -0.71 0.84 0.80", "H 1.08 -0.20 0.80", "H 0.77 -1.15 -1.59"]}, "run_times": ["relaxation with r²SCAN+rVV10 in our DFT code (2 atoms): 4 s on 8 vCPUs (AMD EPYC).", "starting structures, relaxed by the learned potential PET-MAD-S 1.6 (74 atoms): 76 s on 4 vCPUs (AMD EPYC).", "r²SCAN+rVV10 relaxations in our DFT code, with searches for lower electronic states, 19 runs (74 to 75 atoms): 94 to 703 s each on 16 vCPUs (AMD EPYC, Intel Xeon).", "a search for resting places and paths, by the learned potential PET-MAD-S 1.6 (75 atoms): 643 s on 8 vCPUs (Intel Xeon).", "r²SCAN+rVV10 climbing elastic band in our DFT code, with a search for lower electronic states at its top, 2 runs (75 atoms): 801 to 909 s each on 16 vCPUs (Intel Xeon).", "single points in our DFT code, with searches for lower electronic states, by r²SCAN+rVV10, rev-vdW-DF2, RPBE, 6 runs (1 to 75 atoms): 58 to 2,327 s each on 16 vCPUs (AMD EPYC, AMD EPYC 9755, Intel Xeon, Intel Xeon Platinum 8259CL).", "HSE06+rVV10 single point in our DFT code, started from r²SCAN+rVV10's, with searches for lower electronic states, 2 runs (75 atoms): 1,050 to 3,159 s each on 16 vCPUs (Intel Xeon).", "single points in our DFT code, with searches for lower electronic states, by r²SCAN+rVV10 (74 atoms): 437 s on 16 vCPUs (Intel Xeon).", "HSE06+rVV10 single point in our DFT code, started from r²SCAN+rVV10's, with searches for lower electronic states, 2 runs (1 to 74 atoms): 15 to 33 s each on one H200.", "r²SCAN+rVV10 relaxation of the solid metal in our DFT code (2 atoms): 10 s on 8 vCPUs (AMD EPYC)."]}